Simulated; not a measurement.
{"formula": "Hf3TiN", "space_group": "C2/m", "property": "optical response and colour of a metal", "method": {"name": "r²SCAN", "program": "dft", "known_error": "In our tests on 21 metals, its reflectance near 633 nm missed the measured one by 4 percentage points in the median, but by 19 to 28 in copper, TiN and AuAl₂, and in an earlier test by 38 in VN."}, "notes": ["The spectrum is that of independent particles, without local fields or spin–orbit coupling. The free electrons' damping isn't calculated, but taken as 0.1 eV. The transitions between bands are smeared by 0.1 eV, and their lifetimes, which would smooth peaks and dips, are left out.", "A reflectance is a flat surface's at normal incidence, and the colour is that of its mirror reflection in daylight. They and ε are means over polarisations. The film is free-standing and has that mean ε, and the sunlight is AM1.5G. The sphere is far smaller than the wavelength, and a value for a range is a mean over photon energy.", "The lowest plasmon is taken as the first energy at which ε₁ rises through zero with an ε₂ under 2, or under 5 if that zero is sharp. The strongest peak of energy loss can lie far higher. Over 8 eV ε₁ often grazes zero, so the plasmon can be many eV wide, and another zero could have counted. Its energy hasn't been tested against measurement."], "structure": {"cell": {"a": 7.312, "b": 9.829, "c": 5.978, "beta": 124.88}, "sites": [["Hf", "4i", 0.0684, 0, 0.3041], ["Hf", "8j", 0.2487, 0.2266, 0.7511], ["Ti", "4i", 0.4387, 0, 0.1839], ["N", "4i", 0.2558, 0, 0.7565]], "relaxed_in": "r²SCAN", "starting_structure": "a calculated one from the Alexandria database"}, "values": {"unscreened_plasma_energy_of_free_electrons_eV": 2.83, "least_unscreened_plasma_energy_over_polarisations_eV": 2.68, "polarisation_of_plasmon_and_onset": "in the direction in which the crystal conducts best", "lowest_plasmon_eV": 15.96, "interband_onset_eV": null, "reflectance_percent": {"450 nm": 51, "550 nm": 52, "633 nm": 51, "650 nm": 51}, "permittivity_at_633_nm": {"ε1": 5.0, "ε2": 21}, "interband_ε2": {"0.5 eV": 41, "0.75 eV": 29, "1 eV": 31, "1.25 eV": 26, "1.5 eV": 18, "2 eV": 20, "3 eV": 13, "5 eV": 7.5}, "colour_CIELAB": {"L*": 77, "a*": -1, "b*": 1, "C*": 1}, "sunlight_absorbed_by_an_opaque_piece_percent": 47, "daylight_through_a_10_nm_film_percent": 23, "width_of_hyperbolic_range_eV": 0.0, "absorption_of_a_small_sphere_in_water_um2_per_um3": {"400 to 700 nm": 15, "700 to 1350 nm": 5.6}, "mean_interband_ε2_from_800_to_2500_nm": 28}, "ground_state": {"method": "r²SCAN", "program": "dft", "energy_above_hull_meV_per_atom": 90, "magnetic_order": "none"}, "notes_on_the_results": {"notes": ["The free electrons' plasma energy is 2.83 eV (3.0 at 20° from a, 2.8 along b and 2.7 at 15° from c). The plasmon is given for light polarised in the direction in which the crystal conducts best. That polarisation's ε₁ first rises through zero at 0.87 eV, but with an ε₂ of 25 that is too damped to count as a plasmon. The lowest zero that is sharp, or has little loss, is the plasmon at 15.96 eV.", "For light polarised in the direction in which the crystal conducts best, the ε₂ of the transitions between bands is already over 1 at 0.3 eV, the lowest energy that is looked at, so no onset is given. A clear window, in which it stays under 1 just above the plasmon, is looked for only where the plasmon lies under 5 eV.", "At 633 nm, depending on the polarisation, the reflectance runs from 49 to 53%, a contrast of 4 points.", "The absorption of a small sphere of it in water has no strong, clear peak between 0.5 and 5 eV, but rises to 53 μm² per μm³ by 5 eV. The sphere's plasmon needs ε₁ near −3.5 and a small ε₂.", "From 4.83 eV to 6.44 eV, ε₁ is negative for one polarisation and positive for another, and that is the widest of several such stretches. But to count as hyperbolic it has to be larger in size than ε₂ in both, and no such range is 0.05 eV wide. Within that stretch it comes nearest at 5.67 eV, where ε is −1.7 + 8.3i at 52° from c and 1.8 + 8.9i at 17° from a."]}, "run_times": {"this_property": ["r²SCAN single point with independent-particle optics (10 atoms, 360 k-points, 90-point k-mesh for the optics, 190 bands, k·p interpolation between the k-points): 60 s on 16 vCPUs (AMD EPYC)."]}}